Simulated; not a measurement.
{"formula": "Se", "space_group": "P3_121", "property": "effective masses", "method": {"name": "r²SCAN+rVV10 without spin–orbit coupling or phonons, as the bare bands' conductivity masses, averaged over each edge's carriers at 300 K", "program": "The DFT code and BoltzTraP2 26.3.1", "known_error": "In our tests against HSE06 with spin–orbit coupling, r²SCAN's mean masses were 8% off for the electrons of 12 semiconductors and 13% off for the holes of nine, which were mostly too light."}, "notes": ["A carrier's mass is the harmonic mean over directions.", "The distance to the next band is the least at one k-point, among the states within 0.1 eV of the edge.", "Coordinates of k are in the reciprocal axes of the conventional cell."], "caution": "The crystal's structure or ground state is in some doubt; see the notes after the results.", "values": {"electron_mass_mₑ": 0.24, "electron_masses_by_direction_mₑ": {"in the ab plane": 0.33, "along c": 0.15}, "electron_density_of_states_mass_mₑ": 0.38, "effective_density_of_conduction_states_at_300_K_per_cm3": 5.8e+18, "conduction_bottom_at": "H", "distance_to_the_next_conduction_band_eV": 1.69, "hole_mass_mₑ": 0.41, "hole_masses_by_direction_mₑ": {"in the ab plane": 0.61, "along c": 0.24}, "hole_density_of_states_mass_mₑ": 3.2, "effective_density_of_valence_states_at_300_K_per_cm3": 1.5e+20, "valence_top_at": "near k = (0.42, 0.16, 0.5)", "distance_to_the_next_valence_band_eV": 0.26}, "measured": ["Measured: hole mass 1.4 m_e (trigonal, density-of-states)."], "structure": {"cell": {"a": 4.299, "c": 5.036}, "sites": [["Se", "3a", 0.2282, 0, "1/3"]], "relaxed_in": "r²SCAN+rVV10", "starting_structure": "a measured one from the Crystallography Open Database"}, "ground_state": {"method": "r²SCAN+rVV10", "program": "dft", "energy_above_hull_meV_per_atom": 0, "magnetic_order": "none"}, "notes_on_the_results": {"notes": ["The remaining notes are on the crystal's structure and ground state.", "At its size, the gap in r²SCAN+rVV10 is typically 20 to 40% too narrow, by our tests, and can be under half the real one."]}, "run_times": {"this_property": ["r²SCAN+rVV10 single point with band energies, 6 runs (3 atoms, 135 k-points): from 6 s (bands at 1 k-point) to 27 s (bands at 320 k-points) on 4 vCPUs (AMD EPYC), summing to 81 s.", "BoltzTraP2, band interpolation and Boltzmann transport (3 atoms, 5 bands, 577 irreducible k-points): 11 s on 4 vCPUs (AMD EPYC).", "Together these used 6.1 vCPU-minutes."]}}